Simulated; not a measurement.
{"material": "amorphous Si₅₄Al₂₂B₁₇P₇ oxide", "family": "silicate glasses and oxynitrides", "design": {"base": "Si", "second": "Al", "second_percent": 22, "third": "P", "third_percent": 7, "fourth": "B", "fourth_percent": 17, "nitrogen": 0}, "nominal_atomic_percent": {"Al": 7.75, "B": 5.99, "O": 64.79, "P": 2.46, "Si": 19.01}, "method": "The learned potential PET-MAD-S 1.6 cooled 6 melts of about 99 atoms (starting temperature 4100 to 4500 K) at 110 to 120 K/ps, with its pressure corrected to DFT's, to 45% of their starting temperature, and then to 300 K in a few ps. r²SCAN+rVV10 then relaxed each glass's atoms and volume at 0 K. Springs kept the hot anions from pairing. So fast a quench leaves more disorder than a real glass has, and the composition may really crystallise or unmix. VASP then calculated the cells in r²SCAN+rVV10 at one k-point, without spin. A cell counts as relaxed if no force is over 0.15 eV/Å. A learned potential proposes how the ions follow a strain or a field, and directions in which it slides are pinned. That can leave one cell's modulus a fifth too high. The moduli are Voigt's averages, an upper bound. Neighbours are counted within 1.32 times the cation's usual distance to its three nearest anions, and their means are over the cations. The mean bond length averages each kind of bond's median. The formation energy is from the elements' crystals and molecules, whose runs had their own cutoff and k-meshes, with no correction. The electrons' responses are plain r²SCAN's. The spectrum is of independent electrons on a finer mesh, with the empty bands raised by HSE06's shift. Tauc's line is fitted where α is 30,000 to 200,000 per cm, and no gap is given where it ends well below the cells' lowest transitions. The index is at 633 nm, from ε∞ in a finite field, with that spectrum's dispersion.", "check_against_measurements": {"summary": "Against measurements on dense films and bulk glasses of oxides and oxynitrides, this method's mean error, and its root-mean-square error in a change, were: density 1% low and 5% (45 cases); Young's modulus 18% low and 21% (29 cases); index 1% high and 3% (34 cases); dielectric constant κ 3% low and 37% (76 cases); Tauc gap 13% low and 23% (31 cases, and 1 with no value). Over amorphous materials of all sorts, they were 1% high and 2% for 50 bond lengths, and 1% high and 13% for 53 coordination numbers. No formation energy or thermal conductivity was compared.", "properties": {"density": {"bar": "met", "least_change_taken_as_resolved": "12%"}, "Young's modulus": {"bar": "missed, with an error in a change of 21% (23% among films), against a bar of 11% and 64% for predicting no change", "least_change_taken_as_resolved": "26%"}, "refractive index": {"bar": "missed, with an error in a change of 4.1% among films, against a bar of 3.5% and 19% for predicting no change", "least_change_taken_as_resolved": "7%"}, "dielectric constant κ": {"bar": "missed, with an error in a change of 37% (45% among films), against a bar of 15% and 90% for predicting no change", "least_change_taken_as_resolved": "57%"}, "Tauc gap": {"bar": "missed, with an error in a change of 23%, against a bar of 9% and 39% for predicting no change", "least_change_taken_as_resolved": "26%"}, "mean bond length": {"bar": "missed, with an error in a change of 2.7% among films, against a bar of 2% and 22% for predicting no change", "least_change_taken_as_resolved": "4%"}, "mean coordination number": {"bar": "missed, with an error in a change of 13% (15% among films), against a bar of 10% and 69% for predicting no change", "least_change_taken_as_resolved": "17%"}}}, "density_g_per_cm3": {"mean": 2.228, "standard_error": 0.017, "cells": 6}, "youngs_modulus_gpa": {"mean": 62.808, "standard_error": 3.03, "cells": 6}, "refractive_index": {"mean": 1.482, "standard_error": 0.006, "cells": 4}, "static_dielectric_constant": {"mean": 4.145, "standard_error": 0.102, "cells": 4}, "tauc_gap_ev": {"mean": 7.019, "standard_error": 0.112, "cells": 4}, "mean_coordination": {"mean": 3.89, "standard_error": 0.02, "cells": 6}, "mean_bond_length_angstrom": {"mean": 1.613, "standard_error": 0.004, "cells": 6}, "formation_energy_ev_per_atom": {"mean": -2.872, "standard_error": 0.003, "cells": 6}, "reuss_lower_bound_on_youngs_modulus_gpa": 54.061, "neighbours": {"Al": {"O": {"number": 4.239, "median_distance_angstrom": 1.765}}, "B": {"O": {"number": 3.028, "median_distance_angstrom": 1.369}}, "O": {"Al": {"number": 0.505, "median_distance_angstrom": 1.765}, "B": {"number": 0.282, "median_distance_angstrom": 1.369}, "P": {"number": 0.145, "median_distance_angstrom": 1.529}, "Si": {"number": 1.184, "median_distance_angstrom": 1.617}}, "P": {"O": {"number": 4.0, "median_distance_angstrom": 1.529}}, "Si": {"O": {"number": 4.009, "median_distance_angstrom": 1.617}}}, "spectrum": {"note": "Near and below the gap it includes the defect states that so fast a quench leaves.", "photon_energy_ev": [6.0, 6.5, 7.0, 7.5, 8.0, 8.5, 9.0, 9.5, 10.0], "epsilon_2": [0.001, 0.005, 0.034, 0.07, 0.157, 0.275, 0.441, 0.712, 1.1]}, "notes_on_the_results": {"remarks": ["HSE06's highest filled and lowest empty levels at Γ, which may be a defect's, lie 5.76, 6.24, 6.11, 5.36 eV apart in the cells. It puts the six levels on each side of the gap 1.12 eV further apart, on average, than r²SCAN does.", "Tauc's line is fitted to the cells' mean r²SCAN spectrum of independent electrons, raised by that much, where α is 30,000 to 200,000 cm⁻¹. α first reaches 10,000 cm⁻¹ at 7.25 eV and 100,000 cm⁻¹ at 8.90 eV.", "The cells' own indices are 1.476, 1.478, 1.474, 1.500, and those cells' mean density is 2.237 g/cm³."]}, "run_times": ["melt and quench on the learned potential PET-MAD-S 1.6 (with VASP's single points, to correct its pressure), 6 runs (99 to 100 atoms): 3,733 to 8,906 s each on 4 vCPUs (AMD EPYC, Intel Xeon).", "r²SCAN+rVV10 relaxation in VASP, 6 runs (99 to 100 atoms): 258 to 942 s each on 16 vCPUs (AMD EPYC, Intel Xeon).", "r²SCAN response to a field in VASP, 4 runs (99 to 100 atoms): 1,187 to 1,846 s each on 16 vCPUs (AMD EPYC).", "r²SCAN+rVV10 force constants in VASP, 4 runs (99 to 100 atoms): 414 to 588 s each on 16 vCPUs (AMD EPYC, Intel Xeon).", "r²SCAN+rVV10 elastic constants in VASP, 6 runs (99 to 100 atoms): 768 to 1,219 s each on 16 vCPUs (AMD EPYC, Intel Xeon).", "HSE06 levels in VASP, 4 runs (99 to 100 atoms): 109 to 278 s each on 16 vCPUs (AMD EPYC).", "r²SCAN optical spectrum in VASP, 4 runs (99 to 100 atoms): 405 to 687 s each on 16 vCPUs (AMD EPYC).", "r²SCAN response to a field in VASP (again, by damped steps, as the Born charges had missed their sum rule), 2 runs (99 to 100 atoms): 1,126 to 2,744 s each on 16 vCPUs (AMD EPYC, Intel Xeon)."]}